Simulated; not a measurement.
{"formula": "C11H11CuNO7", "space_group": "P-1", "property": "refractive index and optical absorption", "method": {"name": "r²SCAN+rVV10 by independent particles, moved to HSE06's gap, without excitons, local fields, phonons or spin–orbit coupling", "program": "dft", "known_error": "We have no test on magnets, and in our tests on 54 other crystals with direct gaps over 1.2 eV, it missed the refractive index measured below the gap by 3% on average."}, "notes": ["In a magnet one shift for all transitions is crude, and those within an ion's own shell, which colour many such crystals, are missing. Local fields would lower the index and the absorption most for light polarised perpendicular to its chains.", "The onsets share the error of HSE06's gap. In our tests on nine magnetic oxides of copper, HSE06's gap was always wider than the measured one, by 1.4 eV on average.", "The remaining notes are on the crystal's structure and ground state.", "r²SCAN binds monovalent Cu in oxides too weakly against divalent Cu and the metal, by about 0.1 eV for each Cu atom in our test against measurement. So it makes Cu₂O unstable against CuO and Cu, though the real one is stable.", "Without a U, the gap in r²SCAN+rVV10 of a compound with moments on an open d shell can be several times too narrow.", "r²SCAN+rVV10 can choose the wrong magnetic order, or give one to a crystal that really has none."], "caution": "The crystal's structure or ground state is in some doubt; see the notes after the results.", "structure": {"cell": {"a": 6.795, "b": 7.5, "c": 13.049, "alpha": 105.55, "beta": 88.67, "gamma": 116.72}, "sites": [["N", "2i", 0.2126, 0.3354, 0.2078], ["H", "2i", 0.0596, 0.7079, 0.4999], ["H", "2i", 0.1732, 0.5648, 0.0962], ["H", "2i", 0.1944, 0.5067, 0.9004], ["H", "2i", 0.1671, 0.8811, 0.4401], ["H", "2i", 0.243, 0.2093, 0.7929], ["H", "2i", 0.2748, 0.4973, 0.6906], ["H", "2i", 0.2984, 0.7197, 0.6969], ["H", "2i", 0.2861, 0.9705, 0.8794], ["H", "2i", 0.3247, 0.2436, 0.5578], ["H", "2i", 0.3308, 0.8864, 0.0452], ["H", "2i", 0.4009, 0.192, 0.6518], ["Cu", "2i", 0.1588, 0.5515, 0.3206], ["C", "2i", 0.2126, 0.4048, 0.9406], ["C", "2i", 0.202, 0.4386, 0.0487], ["C", "2i", 0.2425, 0.2352, 0.8786], ["C", "2i", 0.2285, 0.3071, 0.1008], ["C", "2i", 0.1959, 0.2362, 0.3693], ["C", "2i", 0.267, 0.1038, 0.9265], ["C", "2i", 0.2661, 0.139, 0.0385], ["C", "2i", 0.2412, 0.2101, 0.2545], ["C", "2i", 0.3009, 0.014, 0.0912], ["C", "2i", 0.296, 0.0526, 0.2], ["C", "2i", 0.3452, 0.9241, 0.2564], ["O", "2i", 0.2141, 0.5943, 0.7193], ["O", "2i", 0.1334, 0.3749, 0.4095], ["O", "2i", 0.1758, 0.7636, 0.4544], ["O", "2i", 0.1816, 0.7452, 0.2453], ["O", "2i", 0.2127, 0.1223, 0.4182], ["O", "2i", 0.3796, 0.3012, 0.6338], ["O", "2i", 0.4651, 0.0073, 0.6993]], "relaxed_in": "r²SCAN+rVV10", "starting_structure": "a measured one from the Crystallography Open Database"}, "values": {"refractive_index_at_long_wavelengths": 1.79, "electronic_permittivity": 3.21, "refractive_index_at_589_nm": 1.85, "refractive_index_at_589_nm_by_polarisation": {"nearly perpendicular to the bc plane": 1.56, "at 46° from b": 1.87, "at 29° from c": 2.08}, "birefringence_at_long_wavelengths": 0.451, "birefringence_at_589_nm": 0.519, "abbe_number": 19, "onset_of_direct_absorption_at_1_per_μm_eV": 3.55, "onset_above_band_gap_eV": 0.18, "onset_of_direct_absorption_at_10_per_μm_eV": 4.26, "direct_absorption_at_589_nm_per_μm": 0, "efficiency_of_an_ideal_solar_cell_0.5_μm_thick_by_direct_absorption_percent": 0.9}, "ground_state": {"method": "r²SCAN+rVV10", "program": "dft", "energy_above_hull_meV_per_atom": 163, "magnetic_order": "antiferromagnetic"}, "notes_on_the_results": {"notes": ["Every transition is moved up by 1.53 eV, which makes the least direct gap 3.38 eV, as in HSE06. That is also its band gap, to within 0.02 eV.", "The transition across r²SCAN+rVV10's least direct gap is forbidden or nearly so: its Kane energy 2|p|²/m is under 0.01 eV. The first transition at that point whose mean Kane energy is 1 eV or more lies 1.54 eV higher.", "Some polarisation reaches 1 per μm at 3.38 eV, and at 3.84 eV all of them do, a spread of 0.45 eV. The first polarisation lies at 18° from b and the last at 45° from a, 78° apart. In between, the strongest absorption falls back to 0.00 per μm, at 3.48 eV.", "Up to 10 eV, the mean ε₂, smoothed by 0.1 eV, has peaks of 3.6 at 4.9 eV, 4.9 at 5.6 eV, 1.7 at 8.0 eV and 1.3 at 9.4 eV.", "The remaining notes are on the crystal's structure and ground state.", "The crystal's relaxation moved far from the starting structure.", "Its volume ends 6% smaller than in the measured structure from which it began. The calculation leaves out thermal and zero-point expansion."]}, "run_times": {"this_property": ["HSE06 single point with band energies (124 atoms, 6 k-points, bands at 3 k-points, spin-polarised): 1.9 min on 32 vCPUs (AMD EPYC).", "r²SCAN+rVV10 single point with independent-particle optics (124 atoms, 48 k-points, 526 bands, k·p interpolation between the k-points, spin-polarised): 7.5 min on 16 vCPUs (AMD EPYC).", "r²SCAN+rVV10 single point with independent-particle optics (124 atoms, 48 k-points, 1 k-point for the optics, 157 empty bands, spin-polarised): 6.5 min on 16 vCPUs (AMD EPYC).", "Together these used 4.8 vCPU-hours."]}}